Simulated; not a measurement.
{"formula": "La8Pt5Au", "space_group": "I-4", "property": "Mössbauer parameters", "of": {"nucleus": "197Au"}, "method": {"name": "r²SCAN", "program": "dft", "known_error": "Those of linear gold(I) were 11 to 38% too small, and those of square-planar gold(III) up to 1.9 mm/s off, most of all where the measured one is near zero."}, "notes": ["Spin–orbit coupling is left out, which can move the gradients at and beside Pt and Au. In our tests it moved some heavy elements' by next to nothing, and Bi's in Bi₂Se₃ by over half.", "The line was fitted to shifts from −1.47 to +2.45 mm/s, so one outside that range may be further off."], "values": {"sites": {"Au": {"isomer_shift_mm_per_s": null, "quadrupole_splitting_mm_per_s": -1.39, "Vzz_1e21_V_per_m2": -13.1, "asymmetry": 0, "Vzz_axis": "along c"}}}, "structure": {"cell": {"a": 9.242, "c": 9.091}, "sites": [["La", "8g", 0.0586, 0.1825, 0.3204], ["La", "8g", 0.0592, 0.3025, 0.9302], ["Pt", "2a", 0, 0, 0], ["Pt", "8g", 0.13, 0.2517, 0.623], ["Au", "2c", 0, 0.5, 0.25]], "relaxed_in": "r²SCAN", "starting_structure": "a calculated one from the Alexandria database"}, "ground_state": {"method": "r²SCAN", "program": "dft", "energy_above_hull_meV_per_atom": 20, "magnetic_order": "none"}, "notes_on_the_results": {"notes": ["The parameters are for atoms at rest. Velocities are for the γ ray of 77.3 keV. The splitting has the sign of eQVzz, for the ground level's tabulated quadrupole moment Q of +547 mb (Stone, IAEA, INDC(NDS)-0833, 2021).", "At Au the isomer shift comes out as +8.07 mm/s.", "By Löwdin's projections in the DFT code, Au's d orbitals hold 9.58 electrons, and dxy + dx²−y² − (dxz + dyz)/2 − dz² is −0.03, with z along the axis of Vzz. These counts move charge from anions to cations, so they compare only between sites with like neighbours, and to about 0.03 electron. A positive imbalance makes Vzz more positive, but uneven p orbitals, which aren't counted, often outweigh it.", "The isomer shift is against a source in Pt, from the density at the nucleus by a straight line that is fitted to the measured shifts of 12 sites. It misses those by nearly a fifth of their range, so the shift isn't given as a value."]}, "run_times": {"this_property": ["r²SCAN single point with electric field gradients (14 atoms, 500 k-points): 5.6 min on 4 vCPUs (Intel Xeon).", "r²SCAN single point with electric field gradients on a coarser k-mesh as a check (14 atoms, 256 k-points): 72 s on 4 vCPUs (Intel Xeon).", "r²SCAN single point (14 atoms, 256 k-points): 35 s on 16 vCPUs (AMD EPYC).", "Together these used 37 vCPU-minutes."]}}